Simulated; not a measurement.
{"formula": "Al2AsP", "space_group": "P-4m2", "property": "point defect", "of": {"defect": "Al vacancy"}, "method": {"name": "HSE06 supercell at one k-point, with the atoms held where r²SCAN left them after a search in PBEsol, and corrected for its size", "program": "VASP 6.6.1, with our DFT code for the band gap and the permittivities, and pydefect 0.10.1 for the correction", "known_error": "This sort of defect wasn't checked systematically, but donors' levels deeper than 0.1 eV were 0.3 eV from measured ones on average, and anion vacancies' 0.5 eV; it binds localised holes less deeply than our study in r²SCAN, by up to 2 eV in the widest gaps."}, "notes": ["Charges from +3 to −3 were calculated, in a supercell of 48 atoms whose images lie 10.4 Å apart. There, at one mean-value k-point, away from Γ, VASP relaxed 45 defect structures with PBEsol, and then, with r²SCAN, the best at each charge that the defect held. A relaxation stops, often at its first step in the second functional, once it is predicted to gain under 4 meV more in the first or 8 meV in the second, and that gain is counted. One that runs out of steps may have up to 50 meV left. The size correction (after Kumagai and Oba) uses a static permittivity of 9.8 to 9.9 by axis.", "The remaining notes are on the crystal's structure and ground state.", "The gap in r²SCAN is typically 20 to 30% too narrow, by our tests."], "caution": "Some of these results are doubtful; see the notes after them.", "values": {"host_band_gap_eV": 1.92, "stable_charges": [3, 1, -1, -2, -3], "transition_levels": [{"charges": "+3/+1", "above_valence_band_eV": 0.59, "below_conduction_band_eV": 1.33}, {"charges": "+1/-1", "above_valence_band_eV": 1.08, "below_conduction_band_eV": 0.84}, {"charges": "-1/-2", "above_valence_band_eV": 1.19, "below_conduction_band_eV": 0.73}, {"charges": "-2/-3", "above_valence_band_eV": 1.82, "below_conduction_band_eV": 0.1}]}, "structure": {"cell": {"a": 3.943, "c": 5.578}, "sites": [["Al", "2g", 0, 0.5, 0.2581], ["As", "1a", 0, 0, 0], ["P", "1c", 0.5, 0.5, 0.5]], "relaxed_in": "r²SCAN", "starting_structure": "a calculated one, made by putting other elements into a structure from the Materials Project or the Crystallography Open Database and relaxing it with the learned potential PET-OMat"}, "ground_state": {"method": "r²SCAN", "program": "our DFT code", "energy_above_hull_meV_per_atom": 7, "magnetic_order": "none"}, "notes_on_the_results": {"notes": ["VASP then ran HSE06 on eight of the defect's structures and on the perfect cell, with the atoms held. Those are the states that were stable in r²SCAN or might become so, and the hybrid hasn't tested any other charge. The valence-band top is the perfect cell's highest level, moved by r²SCAN's step from its k-point to the true top, and the gap of 1.9 eV is HSE06's by our DFT code.", "As the Fermi level rises through the gap, the defect's charge goes from +3 to +1, then −1, then −2, then −3. (+3/+1) lies 0.59 eV above the valence-band top and 1.33 eV below the conduction-band bottom. It takes more than one electron at once (negative U), and there the charge +2 lies 0.14 eV higher. (+1/−1) lies 1.08 eV above the valence-band top and 0.84 eV below the conduction-band bottom. It takes more than one electron at once (negative U), and there the charge 0 lies 0.21 eV higher. (−1/−2) lies 1.19 eV above the valence-band top and 0.73 eV below the conduction-band bottom. (−2/−3) lies 1.82 eV above the valence-band top and 0.10 eV below the conduction-band bottom.", "Counting from the valence-band top, the study from r²SCAN's energies, in the same gap, has (+3/+1) at 0.58 eV; (+1/−1) at 0.93 eV; (−1/−2) unsettled at 1.14 eV. That study's energy at a charge of −2 isn't plain r²SCAN's, whose self-interaction tends to spread a carrier. The trapped hole's energy is taken from its orbital, as calculated in the same structure without that carrier.", "At a charge of −3, its 2 nearest P (at first 2.39 Å away) move about 0.05 Å inwards, and its 2 nearest As (at first 2.44 Å away) move about 0.2 Å inwards. At a charge of −2, with one unpaired electron and 75% of the atoms' spin on two As, its 2 nearest P (at first 2.39 Å away) move about 0.05 Å inwards, and its 2 nearest As (at first 2.44 Å away) move about 0.15 Å inwards. At a charge of −1, with two unpaired electrons and 64% of the atoms' spin on two As, its 2 nearest P (at first 2.39 Å away) move about 0.05 Å inwards, and its 2 nearest As (at first 2.44 Å away) move by under 0.05 Å on average. At a charge of +1, one As atom nearby moves 2.3 Å, into the empty site, and then has 2 P at 2.40 Å and 1 As at 2.50 Å. At a charge of +3, one As atom nearby moves 2.3 Å, into the empty site, and then has 2 P at 2.39 Å and 1 As at 2.48 Å.", "With self-interaction taken out, the study in r²SCAN traps a hole 1.96 eV from the valence-band top, at a charge of −2. Methods can differ by half an eV or more on such a carrier, even on one structure.", "At a charge of −1 or above, the vacancy's holes can bond the anions around it in many ways. So further starting structures brought those anions together, or moved one towards the empty site. The most promising new structures, if any, were also relaxed in r²SCAN, and count where it finds them clearly lower. A still lower one isn't ruled out. That near the conduction-band bottom, and at so high a charge, (−2/−3) may not lie in the gap at all, given the error of the correction for the cell's size.", "Each charge's spin was chosen at a k-point that splits degenerate levels, and in PBEsol unless another came close there, so a higher one may be the true one. At a charge of +1 and +3 it has in effect become As on Al's site beside a vacancy of As. No barrier to that change was calculated, so a plain vacancy may persist, with other levels. Only the nearest neighbours are listed, so longer bonds may be left out.", "Another form of this crystal is 3 meV per atom lower, so this one may be unstable to a distortion that this supercell can't hold."]}, "run_times": {"this_property": ["Our DFT code, r²SCAN single point (4 atoms, 96 k-points): 5 s on 4 vCPUs (AMD EPYC).", "Our DFT code, HSE06 single point (4 atoms, 108 k-points): 10 s on 16 vCPUs (AMD EPYC).", "Our DFT code, r²SCAN single point with band energies (4 atoms, 216 k-points, bands at 4 k-points): 6 s on 4 vCPUs (AMD EPYC).", "Our DFT code, r²SCAN DFPT Γ-point phonons, permittivity and Born charges with their ground state (4 atoms, 245 k-points, 700-point k-mesh for the density and further k-points of its own for the field's response): 57 s on 4 vCPUs (AMD EPYC).", "pydefect, finite-size charge corrections, 60 runs: 2 to 3 s each on 4 vCPUs, summing to 2.3 min.", "Its runs, timed or not, include those on the perfect crystal, and the semilocal search for the defect's structures."]}}